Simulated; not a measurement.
{"formula": "AgCuFeO4", "space_group": "C2/m", "property": "altermagnetism and spin splitting", "method": {"name": "r²SCAN+U (U = 3 eV on Cu and 2.5 eV on Fe)", "program": "dft", "known_error": "Its classing of a given order agreed with a second analysis for all 137 antiferromagnets in our tests, so it is as sure as the calculated order and structure."}, "notes": ["The remaining notes are on the crystal's structure and ground state.", "In our tests on oxides, the gap in r²SCAN with a U missed measured ones by 0.5 eV on average, and was about as often too wide as too narrow.", "r²SCAN+U can choose the wrong magnetic order, or give one to a crystal that really has none."], "structure": {"cell": {"a": 11.459, "b": 5.741, "c": 5.52, "beta": 115.61}, "sites": [["Ag", "4i", 0.4017, 0, 0.6165], ["Cu", "2a", 0, 0, 0], ["Cu", "2c", 0, 0, 0.5], ["Fe", "4e", 0.25, 0.25, 0], ["O", "4i", 0.2444, 0, 0.2155], ["O", "4i", 0.264, 0, 0.7963], ["O", "8j", 0.0395, 0.2082, 0.7851]], "relaxed_in": "r²SCAN+U (U = 3 eV on Cu and 2.5 eV on Fe)", "starting_structure": "a calculated one, made by putting other elements into a structure from the Materials Project or the Crystallography Open Database and relaxing it with the learned potential PET-OMat"}, "values": {"is_altermagnet": false, "largest_spin_moment_within_a_sphere_μB": 3.39, "best_other_order_less_best_altermagnet_meV_per_magnetic_atom": -7.4}, "ground_state": {"method": "r²SCAN+U", "program": "dft", "energy_above_hull_meV_per_atom": 115, "magnetic_order": "antiferromagnetic"}, "notes_on_the_results": {"notes": ["In the calculated order, spins are opposed in all of the Fe–Fe pairs at 2.87 Å. The real crystal's pattern can be another.", "It isn't an altermagnet, since a translation takes one spin's atoms to the other's, which makes the two spins' bands the same at every k-point. Of the orders that were searched, the best altermagnet lies 7.4 meV per Fe higher. That compares the best order of each sort on the structure and k-points of the search's rougher runs, and so leaves out what each gains by relaxing.", "The remaining notes are on the crystal's structure and ground state.", "The crystal's relaxation began in space group Imma with 14 atoms in the primitive cell, and didn't keep that symmetry."]}}